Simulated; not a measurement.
{"step": "MoO2Br2* → MoO2Br* + Br*", "covered_by": "CH3*, 10 in the cell, or 7.4 a nm²", "face": "Mo₃Si(110)", "about": "Part of a network of reactions for the thermal atomic layer deposition of Mo3Si on itself. The slab was cut from the crystal at rev-vdW-DF2's lattice (a = 4.891 Å), and is 6.7 Å thick, with its lowest 44% of atoms held and Si outermost. In rev-vdW-DF2 it had the lowest surface energy of 15 endings of 5 low-index faces that aren't polar, each in its smallest cell, at chemical potentials midway between those of the film's equilibria with its two neighbouring solids. In rev-vdW-DF2's tests of this slab with Cl, CO and an adatom, a finer k-mesh than the energies' moved an energy of adsorption by up to 0.008 eV (0.5%), a wider cell (where the site was the same) by 0.005 eV (0.3%), and more held layers by 0.05 eV (3.1%), where the percentages are of those energies' mean size.", "method": "Plane-wave PAW DFT in our DFT code. rev-vdW-DF2 made the structures and vibrations, from starts that learned potentials proposed, and r²SCAN+rVV10, optB88-vdW and RPBE are single points on those structures. optB88-vdW is close kin to rev-vdW-DF2, so their agreement shows little. RPBE has no dispersion, so it binds large fragments too weakly, to the slab and to each other. A star marks what is adsorbed. Energies are electronic, with no zero-point energy unless they say so. PET-MAD ran with D3 dispersion. The slab is Mo48Si24, with its lowest 32 atoms held, in a cell of 1.35 nm² by 22.5 Å, with a dipole correction. Its k-mesh is 2×2 shifted for structures and 3×3 shifted for energies, which are extrapolated from a Gaussian smearing of 0.2 eV. Each energy had a search for lower electronic states. rev-vdW-DF2's also tested for a magnet, and the other methods have spin only where it found one. In a bond or a structure the slab's atoms are marked (s) and the layer's (l), and z is from the slab's highest atom under the layer alone. Atoms count as bonded within 1.22 times the sum of their covalent radii plus 0.1 Å, and hollows of different stacking aren't told apart. Wavenumbers are with the slab held still, so by the reduced mass the stretch of a bond to one of its atoms is too low, by up to about half where that atom is much the lighter. The layer is held still too, so the stretch of a heavy atom's bond to one of its light atoms can be several times too low. The layer's copies are spectators, and whatever the equation names is added to them. Every structure has that same count, which stay whole on the slab but are arranged anew, and its energy is taken against the layer alone, as its own search arranged it, which needn't be the lowest way. What is added can squeeze the spectators into the rest of a small cell, which can cost more than on a wide face at this coverage. Only a metal atom that is added, bare or in a complex, may bond to spectators, and not if one of its ligands is their like. Any other bond to one counts as another species, and so as another step. Whether such a layer would form, or last at a process's temperature, isn't tested here. Each reactant and product is at its lowest found, in a cell of its own with the whole layer. But MoO2Br2* was sought by landing the free molecule, so a lower form may lie behind a barrier. A path may pass through such a form, and the values still count from the given one.", "the_layer_alone_in_rev-vdW-DF2": {"copies_by_their_bonds": {"C to 1 Si": 8, "C to 1 Mo": 2}}, "search": "The learned potential PET-MAD began 18 scans and 40 guesses with the bonds half made, tried tops in 64 further arrangements of the spectators, and refined the lowest. Another search began from a low pose of MoO2Br2* that DFT had relaxed, and DFT also tried pulling that apart. DFT tried only the lowest few paths, and a lower one may exist. Moves between sites, of the spectators too, are taken to be faster than the step.", "known_errors": ["Against 15 barriers of small molecules on Ru, Rh, Ir and NiAl, derived from measurements (three are those of functionals that match molecular beams, one of them RPBE), the mean absolute error was 0.41 eV (46% of the mean size) in rev-vdW-DF2, 0.50 (55%) in r²SCAN+rVV10, 0.35 (39%) in optB88-vdW and 0.16 (18%) in RPBE. On average rev-vdW-DF2 put the 7 from the gas 0.56 eV (77%) too low, the 5 splittings on the surface 0.29 eV (31%) too low and the 3 recombinations 0.28 eV (22%) too high. In rev-vdW-DF2, 29 differences between them of over 0.2 eV (0.87 on average) were 58% off, and 86% had the right sign. So rev-vdW-DF2 missed our pass mark (0.2 eV and 25%, with differences under 50% off and 85% right in sign). RPBE met it. Trends between faces are barely tested. No measured case had a halogen, a precursor or a large ligand, or was on Mo or a silicide.", "In all 26 whole reactions that were checked against tabulated enthalpies (of metal halides, carbonyls and RuO₄), all four methods put the way from the gaseous precursor to the film too far uphill, by a mean 1.6 to 1.9 eV a molecule (47% to 57% of the mean size). Their spread doesn't show this error, and how it's shared among the steps is unknown.", "That check is of clean faces. Among spectators only two values were checked, water's binding among O on Ru and CO's barrier to burning among O on Rh (with 0.44 of a layer, against the measured 0.5), and the mean absolute error was 0.18 eV (20% of the mean size) in rev-vdW-DF2, 0.33 (37%) in r²SCAN+rVV10, 0.18 (21%) in optB88-vdW and 0.27 (30%) in RPBE. These are too few for a pass.", "A lower arrangement may exist. A fragment that is no step's reactant has seldom had such a start.", "Of 161 random states and tops on covered faces, a search twice as long from another seed found one lower by over 0.1 eV for 29 (18%), by 1.12 eV at most, and only a higher one for 25. It found one for 1 of the 2 that had none.", "In 14 random cases with no spin in the narrower cells, VASP's r²SCAN+rVV10 gave the saddles' heights over their two ends within 0.008 eV of this program's on average (1.0% of their mean size), and 0.04 eV at worst."], "outcome": "The top is a saddle that was converged on DFT's forces, with a negative curvature along its mode. DFT relaxations from its two sides gave the structures before and after it. Those could stop at 0.05 eV/Å, so either may be a shelf and no true minimum.", "top_above_the_reactants_eV": {"covered": {"rev-vdW-DF2": 1.32, "r²SCAN+rVV10": 1.51, "optB88-vdW": 1.29, "RPBE": 1.62, "range": "0.33 eV, 23% of their mean size (0.22 eV without RPBE)"}, "clean": {"rev-vdW-DF2": 0.5, "r²SCAN+rVV10": 0.57, "optB88-vdW": 0.48, "RPBE": 0.26}}, "top_above_the_free_molecule_eV": {"covered": {"rev-vdW-DF2": 0.22, "r²SCAN+rVV10": 0.0, "optB88-vdW": 0.25, "RPBE": 3.43, "range": "3.43 eV, 352% of their mean size (0.25 eV without RPBE)", "signs": "too near zero to tell"}, "clean": {"rev-vdW-DF2": -2.88, "r²SCAN+rVV10": -3.05, "optB88-vdW": -2.86, "RPBE": -1.06}}, "rise_of_the_top_from_the_clean_face_eV": {"rev-vdW-DF2": 3.1, "r²SCAN+rVV10": 3.05, "optB88-vdW": 3.11, "RPBE": 4.5, "range": "1.45 eV, 42% of their mean size (0.06 eV without RPBE)", "signs": "agree"}, "entrance": "PET-MAD pressed the molecule through the layer onto the slab and lifted it off in several ways, and DFT relaxed only the highest point of the lowest one or two, with the height of its centre held and springs that keep its bonds from stretching far, which can raise it. A point whose layer then moved by over 0.8 Å is passed over, so the easiest way in may be lower. It lay 5.7 Å from the slab, and at -0.31 eV against the free molecule in rev-vdW-DF2. So no clear barrier over the gas was seen, but the potential may hide one further in. The layer moved by up to 0.3 Å in that relaxation, so a point further in may lie higher.", "rates": {"about": "By transition-state theory, at kT/h over the highest in free energy of the top and the two sides, with no tunnelling, diffusion or count of equivalent paths. Where two fragments meet, a constant is per site, and is to be multiplied by both coverages. The adsorbate's atoms vibrate harmonically on a rigid slab, with imaginary modes and those under 50 cm⁻¹ raised to that, which understates the entropy of what is loosely bound. They leave out the layer's own vibrations and the entropy of its arrangements. The products apart have no energy here, so no rise to them is counted.", "°C": [200, 300, 400], "forward": {"rev-vdW-DF2_zero_point_change_to_the_top_eV": -0.01, "rev-vdW-DF2_prefactor_over_the_top_at_300_°C_per_s": "2.9e+12", "log10_rate_constant_per_s": {"rev-vdW-DF2": [-1.5, 0.9, 2.7], "r²SCAN+rVV10": [-3.5, -0.7, 1.3], "optB88-vdW": [-1.2, 1.2, 2.9], "RPBE": [-4.7, -1.7, 0.4], "range": [3.5, 2.9, 2.5], "range_without_RPBE": [2.3, 1.9, 1.6]}}, "from_the_gas": {"about": "Of an ideal gas that is trapped at every collision, and then either leaves or takes this step, on 15 sites a nm². It assumes a free way to where the path begins, which may be a ready hole in the layer, so the real chance may be orders of magnitude lower.", "collisions_per_site_and_s_at_10_Pa": [4800.0, 4300.0, 4000.0], "log10_chance_per_collision_if_the_way_in_is_free": {"rev-vdW-DF2": [-9.8, -9.2, -8.7], "r²SCAN+rVV10": [-7.4, -7.2, -7.1], "optB88-vdW": [-10.0, -9.4, -8.9], "RPBE": [-44.0, -37.4, -32.8], "range": [36.6, 30.2, 25.7], "range_without_RPBE": [2.6, 2.2, 1.8]}}}, "in_rev-vdW-DF2": {"apart": {"MoO2Br2*": "Mo to 4 Mo and 2 Si; Br to 1 Mo; O to 1 Mo and 1 Si; O to 2 Mo and 1 Si; Mo to a spectator's C"}, "along_the_path": {"before": {"eV_against_the_top_on_the_structures_mesh": -0.32, "parting_Mo1–Br3_Å": 2.54, "bonded": "Mo to 3 Mo and 1 Si; Br to 1 Mo; O to 2 Mo and 1 Si; O to 1 Mo and 1 Si"}, "top": {"eV_against_the_top_on_the_structures_mesh": 0.0, "parting_Mo1–Br3_Å": 3.08, "bonded": "Mo to 4 Mo and 1 Si; Br to 1 Mo; Br to 1 Mo and 1 Si; O to 2 Mo and 1 Si; O to 1 Mo and 1 Si"}, "after": {"eV_against_the_top_on_the_structures_mesh": -0.18, "parting_Mo1–Br3_Å": 3.69, "bonded": "Mo to 4 Mo and 1 Si; Br to 1 Mo; Br to 1 Mo and 1 Si; O to 2 Mo and 1 Si; O to 1 Mo and 1 Si"}}, "at_the_top": {"bonds_to_the_slab_Å": {"Mo1–Mo(s)": [2.44, 2.81, 2.93, 3.2], "Mo1–Si(s)": [2.44], "Br2–Mo(s)": [2.75], "Br3–Si(s)": [2.58], "Br3–Mo(s)": [3.16], "O4–Si(s)": [1.78], "O4–Mo(s)": [2.13, 2.15], "O5–Si(s)": [1.7], "O5–Mo(s)": [2.15]}, "own_bonds_Å": {"Mo1–Br2": 2.58, "Mo1–Br3": 3.08, "Mo1–O4": 2.09, "Mo1–O5": 2.11}, "bader_charge_e": -2.79, "bader_charges_e": {"Mo1": 0.91, "Br2": -0.49, "Br3": -0.48, "O4": -1.34, "O5": -1.38}, "work_function_eV": {"the_layer_alone": 4.2, "with_it": 4.29}, "wavenumbers_cm-1": "51i 87 90 106 115 117 150 206 228 343 360 385 428 580 652", "to_the_nearest_spectators_Å": ["Br2–H(l) 2.51", "Br3–H(l) 2.64", "Br3–H(l) 2.68"], "structure_Å": "Mo1 0.00 0.00 0.54; Br2 2.18 0.28 1.89; Br3 -0.75 2.59 2.02; O4 -2.04 0.26 0.20; O5 -0.79 -1.88 1.09; Mo(s) -1.53 1.18 -1.65; Mo(s) 0.51 -0.26 -1.83; Mo(s) 2.78 1.01 -0.68; Mo(s) -1.86 -1.64 -0.77; Si(s) 0.55 2.26 -0.19; Mo(s) -1.16 3.98 -0.79; Si(s) -3.81 0.24 0.36; Si(s) 0.08 -3.34 1.13; H(l) 2.69 -1.91 0.77; H(l) 1.38 4.16 2.11; H(l) -3.38 3.05 1.87"}}, "notes": ["In RPBE the reactant lies above the free molecule at this structure, so barriers and rates from that state mean little there."], "doubts": ["Some of these results are doubtful; see the notes after them."], "notes_on_the_results": {"doubts": ["MoO2Br2*, with the layer, moves an atom of the slab by about 0.79 Å, so it doesn't simply lie on the face as that was cut.", "On PET-MAD 17 of 112 starts of MoO2Br2* on the clean face broke up, so it may split as it lands. Its state is only the lowest that stayed whole.", "The top, with the layer, moves an atom of the slab by about 1.64 Å, so it doesn't simply lie on the face as that was cut."]}, "run_times": ["a search for a fragment's layers with the learned potential PET-MAD (168 atoms): 8,028 s on 16 vCPUs (AMD EPYC).", "anneals by molecular dynamics, and relaxations with a learned potential, and not DFT (112 atoms): 88 s on one shared H100.", "relaxations with a learned potential, and not DFT (112 atoms): 1 s on one shared H100.", "rev-vdW-DF2 relaxation of a slab in our DFT code, 5 runs (112 atoms): 105 to 593 s each on 16 vCPUs (AMD EPYC, Intel Xeon).", "rev-vdW-DF2 single point on a slab in our DFT code, with a search for lower electronic states, 3 runs (112 to 117 atoms): 39 to 441 s each on 16 vCPUs (AMD EPYC, Intel Xeon).", "a search for a fragment's poses with the learned potential PET-MAD (77 atoms): 1,383 s on 16 vCPUs (AMD EPYC).", "a search for a step's saddles with the learned potential PET-MAD, 3 runs (77 to 117 atoms): 792 to 3,718 s each on 16 vCPUs (AMD EPYC, Intel Xeon).", "a search for a fragment's poses among spectators with the learned potential PET-MAD (117 atoms): 1,857 s on 16 vCPUs (Intel Xeon).", "rev-vdW-DF2 search for a saddle and its ends in our DFT code, with the learned potential PET-MAD choosing the steps, 3 runs (117 atoms): 629 to 3,595 s each on 16 vCPUs (AMD EPYC, Intel Xeon).", "r²SCAN+rVV10 single point on a slab in our DFT code, with a search for lower electronic states, 2 runs (112 to 117 atoms): 177 to 248 s each on 16 vCPUs (AMD EPYC, Intel Xeon).", "optB88-vdW single point on a slab in our DFT code, with a search for lower electronic states, 2 runs (112 to 117 atoms): 81 to 131 s each on 16 vCPUs (AMD EPYC, Intel Xeon).", "RPBE single point on a slab in our DFT code, with a search for lower electronic states, 2 runs (112 to 117 atoms): 65 to 72 s each on 16 vCPUs (AMD EPYC, Intel Xeon).", "rev-vdW-DF2 force constants of an adsorbate by finite differences in our DFT code (117 atoms): 527 s on 16 vCPUs (Intel Xeon)."]}